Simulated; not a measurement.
{"formula": "ScVO4", "space_group": "I4_1/a", "property": "dielectric response", "method": {"name": "r²SCAN perturbation theory, at 0 K", "program": "dft", "known_error": "In our tests against measurements, in r²SCAN, electronic permittivities over 5, in transition metals' compounds, were typically 16% too high (12 crystals), and static ones from 20 to 40 were 16% off (20, mostly measured at room temperature)."}, "notes": ["The indices and the reflectance, at normal incidence, hold well below the gap and above the vibrations, and the polarisability is by Clausius and Mossotti's relation. A single permittivity is a mean over directions, and the single index and the reflectance follow from the mean electronic permittivity. The principal indices are listed lowest first, and the birefringence is their spread.", "Tensors have x along a and y in the plane of a and b, and a Born tensor is that of the atom at its site's listed position, with a row for each direction of the field.", "The listed frequencies are harmonic, at Γ and transverse, with each degenerate set given once. Stability away from Γ wasn't calculated.", "The remaining notes are on the crystal's structure and ground state.", "In our tests on thirteen oxides of pentavalent V, the gap in r²SCAN was from 13% narrower than the measured one to 30% wider, and more often wider."], "structure": {"origin_choice": 2, "cell": {"a": 4.851, "c": 10.622}, "sites": [["Sc", "4a", 0, 0.25, 0.125], ["V", "4b", 0, 0.25, 0.625], ["O", "16f", 0.1618, 0.0111, 0.2929]], "relaxed_in": "r²SCAN", "starting_structure": "a calculated one from the Open Quantum Materials Database"}, "values": {"static_permittivity": 21.8, "electronic_permittivity": 5.53, "ionic_permittivity": 16.2, "refractive_index": 2.35, "principal_refractive_indices": [2.24, 2.406, 2.406], "birefringence": 0.166, "reflectance_below_the_gap": 0.163, "electronic_polarisability_Å3_per_formula_unit": 8.98, "static_permittivity_tensor": [[24.8, 0, 0], [0, 24.8, 0], [0, 0, 15.7]], "electronic_permittivity_tensor": [[5.79, 0, 0], [0, 5.79, 0], [0, 0, 5.02]], "born_charges_e": [{"site": "Sc", "mean": 4.61, "tensor": [[4.83, 0.2, 0], [-0.2, 4.83, 0], [0, 0, 4.15]]}, {"site": "V", "mean": 4.94, "tensor": [[5.29, -0.38, 0], [0.38, 5.29, 0], [0, 0, 4.24]]}, {"site": "O", "mean": -2.39, "tensor": [[-2.13, -1.09, 0.48], [-1.18, -2.93, 0.84], [0.32, 0.87, -2.1]]}], "infrared_active_frequencies_cm-1": [186, 195, 257, 263, 349, 507, 706, 717], "permittivity_that_each_adds": [0.27, 2.97, 6.42, 2.47, 1.48, 0.2, 0.61, 1.82], "other_optical_frequencies_cm-1": [185, 191, 228, 240, 255, 328, 342, 358, 361, 454, 456, 534, 760, 814, 817, 839], "highest_polar_longitudinal_frequency_cm-1": 914}, "measured": ["Measured: highest zone-centre phonon 826.1 cm⁻¹ (powder, Raman)."], "ground_state": {"method": "r²SCAN", "program": "dft", "energy_above_hull_meV_per_atom": 24, "magnetic_order": "none"}, "notes_on_the_results": {"notes": ["Of the 16.2 that the ions add to the mean permittivity, 6.42 comes from the vibration at 257 cm⁻¹ (kinetic energy 59% Sc, 24% O and 16% V), 2.97 from that at 195 cm⁻¹ (88% O) and 2.47 from that at 263 cm⁻¹ (61% O and 39% Sc). The lowest vibration that adds 0.1 or more is at 186 cm⁻¹ (36% V, 33% Sc and 32% O), and adds 0.27. The polar vibrations' mean frequency, weighted by what each adds and taken over inverse squares, is 262 cm⁻¹.", "The lowest optical vibration's kinetic energy is 61% V and 38% O, and the highest one's 100% O.", "The structure's symmetry forbids piezoelectricity.", "The remaining notes are on the crystal's structure and ground state.", "The crystal lies 24 meV per atom above another structure of this formula, a measured one (COD 4501809) in space group I4_1/amd."]}, "run_times": {"this_property": ["r²SCAN DFPT Γ-point phonons, permittivity and Born charges with their ground state (12 atoms, 128 k-points, 128-point k-mesh for the field's response in a reduced basis): 1.8 min on 16 vCPUs (AMD EPYC)."]}}